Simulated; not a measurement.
{"material": "amorphous SiO₂/largely crystalline HfO₂ with an oxide layer of Tm, at 10.9×10¹⁴ cations/cm²", "family": "thinner and thicker dipole layers between amorphous silica and largely crystalline hafnia", "design": {"dopant": "Tm", "codopant": null, "share": 50, "cations": 12}, "added_cations_1e14_per_cm2": {"Tm": 10.88}, "method": "Learned potentials made this structure. NEP89 quenched the two films, and PET-MAD relaxed them, and then, with every mass set to 25 u, melted the middle of the stack at 5000 K, held it at 3200 K for 4.5 ps, cooled it to 1400 K in 9 ps and then to 100 K, and relaxed it. r²SCAN in our DFT code at 500 eV (PAW, Γ point, dipole correction) then relaxed it for up to 12 steps, towards 0.12 eV/Å. Atoms tagged 0 stayed where the potentials put them, and those tagged 2 moved as one body. The undoped stacks' and crystalline oxides' values were calculated beforehand in our DFT code, with the same PAW files. A threshold shift is the vacuum step of a blank, which is the same stack with a layer of HfO₂, less this stack's. The learned potential is poor for open 4f shells, so it melted Lu in place of Tm, and only the DFT relaxation tells the two apart. There Tm is trivalent, with its 4f electrons held in the core, so their levels are left out of the gap. The blank's layer has as many cations as this one. What HSE06 adds to the blank is taken from a blank with eight. No cell was tested for whether bonds still join the silica to the hafnia.", "check_against_measurements": "At this dose the method failed its check. With La, Al and Y, mean shifts from the blank were 0.37 V off, where predicting no shift gives 0.29, though the three came out in the measured order. From the stack with no layer, which wasn't the check's zero, they were 0.20 V off. The measured values were interpolated or scaled from other doses, and the other elements and quantities are unchecked at this one. No measured shift was compared for Tm.", "limits": "There is no silicon channel, gate metal or fixed charge, and the layer was put at the interface by hand. The potentials have no explicit long-range electrostatics. PET-MAD's energies favour large dipoles more than r²SCAN's do, so it probably exaggerates differences between layers. The slab's free faces can set its gap. The melt's height is fixed by an assumed volume for each oxide, which the added thickness mostly repeats.", "note": "This is one small glass. Its step scatters from glass to glass by 0.6 to 1.2 V, depending on the layer, so only the mean of many is a prediction. A state's shares are as our DFT code divides it among the atoms, and another division would give other shares.", "caution": "Some of these results are doubtful; see the notes after them.", "zero_of_the_shifts": "The blank only adds HfO₂ to HfO₂, which should shift nothing, yet its vacuum step lies 0.41 ± 0.05 V from that of the stack with no layer, for an unknown cause. So the zero of these shifts is unsure by about that much, and those from the blank were mostly more negative than the measured ones. This layer's mean shift is negative from the blank and positive from the stack with no layer, so the calculation doesn't show which way it moves a threshold.", "threshold_shift_of_all_cells_V": {"mean": -0.392, "standard_error": 0.08, "cells": 128, "mean_from_the_stack_with_no_layer": 0.018}, "r2SCAN": {"vacuum_step_hafnia_less_silica_eV": 0.624, "slab_gap_eV": 3.338, "highest_filled_state_shares": {"Si": 0.0, "O": 0.96, "Hf": 0.04, "Tm": 0.0}, "lowest_empty_state_shares": {"Si": 0.14, "O": 0.68, "Hf": 0.02, "Tm": 0.17}, "threshold_shift_V": -2.282, "largest_force_left_eV_per_angstrom": 0.08, "dopants": {"Tm": {"effective_coordination_number": 4.99, "oxygen_bond_angstrom": 2.197, "share_of_its_oxygens_on_Si": 0.43, "share_of_its_oxygens_on_Hf": 0.54}}, "Si_O_Si_bridges": 40, "oxygens_on_one_Si": 16, "O_O_bonds": 0}, "structure_from_the_learned_potentials": {"cell_angstrom": [10.5, 10.5, 30.0], "elements": "Si O Si Si Si O O O O Si O O Si O O O O O Si O O Si O O Si Si O Si O Si O O O O Si O O Si O Si O O O Si Si O Si Si Si O Si O O O Si O O O O O O O O Si O O O O O Si O O Hf O Hf O O O O O O Hf O O O Hf Hf O Hf O O Hf Hf Hf O O Hf O Hf O O Hf Hf Hf O Hf O O O Hf O O Hf Hf Hf O O O O O O Hf O O Hf O O O O O O O O O O Hf O O Hf Hf O O O O O Tm O Tm O O Tm O O Tm O O Tm O O Tm Tm Tm Tm O O O O O Tm Tm O Tm O O", "tags": "000010011100010000011100110110011101101110000110110000111001101111001000221212122212212122222111211121122122221122122121122111222221111112111111111111111111111111111111111111", "positions_angstrom": [[8.664, 9.329, 6.172], [10.185, 8.838, 6.111], [7.684, 6.596, 6.025], [7.259, 2.282, 8.451], [6.406, 8.708, 11.084], [2.057, 10.131, 6.093], [5.978, 1.662, 7.657], [0.486, 5.711, 12.395], [7.265, 0.029, 16.103], [2.764, 2.359, 9.07], [9.453, 3.037, 5.178], [3.985, 9.291, 7.568], [4.941, 5.082, 6.198], [2.338, 9.683, 10.328], [10.035, 4.465, 7.428], [1.264, 8.725, 8.157], [8.048, 9.364, 7.692], [1.68, 3.224, 8.225], [7.469, 8.053, 8.492], [4.94, 0.919, 16.991], [3.326, 7.511, 9.25], [9.788, 9.92, 12.724], [6.226, 5.941, 5.682], [8.746, 0.332, 5.562], [5.232, 4.386, 9.155], [1.638, 6.746, 11.908], [8.416, 2.32, 7.336], [7.848, 0.816, 11.228], [4.144, 3.219, 9.215], [5.539, 1.998, 6.112], [4.389, 0.881, 5.841], [2.964, 5.907, 11.506], [8.669, 5.644, 11.184], [7.628, 1.376, 9.73], [3.386, 0.126, 6.883], [2.328, 2.086, 10.619], [0.412, 4.786, 9.891], [2.026, 5.938, 6.046], [7.428, 1.919, 12.325], [6.407, 0.379, 17.438], [6.769, 3.715, 9.131], [6.88, 1.986, 5.189], [7.811, 8.13, 5.424], [4.512, 8.522, 8.87], [0.859, 4.606, 8.342], [9.316, 0.173, 11.318], [2.754, 2.476, 12.184], [1.22, 8.806, 6.535], [10.095, 4.856, 11.304], [5.353, 5.11, 10.661], [9.922, 4.499, 5.799], [8.8, 5.603, 5.403], [1.813, 5.718, 7.647], [5.887, 7.891, 8.351], [4.257, 5.101, 11.988], [3.985, 3.522, 12.067], [0.772, 0.065, 12.964], [4.932, 5.23, 7.802], [3.539, 5.602, 5.58], [1.059, 7.426, 10.548], [8.9, 0.171, 13.884], [0.9, 5.006, 5.282], [5.036, 9.163, 10.306], [1.939, 8.353, 9.552], [7.649, 8.286, 10.086], [6.256, 7.608, 12.223], [4.967, 3.49, 5.888], [1.839, 7.519, 5.793], [9.662, 8.345, 12.783], [8.409, 1.913, 5.765], [7.998, 6.759, 7.64], [3.024, 1.074, 8.126], [6.313, 5.318, 23.296], [7.424, 3.568, 23.005], [2.746, 10.464, 20.644], [10.146, 0.066, 22.808], [9.591, 3.44, 11.936], [7.755, 1.819, 24.819], [4.918, 3.487, 19.865], [4.946, 1.816, 24.771], [10.145, 3.561, 22.804], [3.648, 0.066, 24.394], [7.55, 4.178, 16.242], [2.176, 0.065, 23.002], [7.426, 0.07, 23.006], [5.98, 4.168, 15.046], [1.061, 1.815, 23.285], [10.065, 9.733, 17.518], [1.063, 8.816, 23.287], [2.504, 8.817, 24.817], [2.504, 1.818, 24.811], [8.901, 3.566, 24.392], [1.063, 5.314, 23.286], [10.324, 9.503, 19.543], [7.081, 1.53, 18.401], [4.741, 9.73, 14.17], [6.314, 8.82, 23.294], [1.908, 10.244, 15.592], [0.29, 3.281, 20.008], [3.57, 5.79, 20.81], [4.897, 0.068, 22.811], [1.849, 7.025, 20.407], [4.039, 2.439, 18.245], [8.9, 0.068, 24.394], [7.757, 5.317, 24.822], [6.926, 5.796, 17.551], [10.198, 1.817, 24.764], [4.947, 5.317, 24.77], [2.175, 7.066, 23.004], [6.31, 1.819, 23.295], [10.152, 1.998, 15.879], [8.654, 10.168, 20.243], [3.649, 7.065, 24.396], [3.646, 3.566, 24.394], [6.77, 10.497, 20.238], [10.144, 7.065, 22.804], [4.947, 8.815, 24.767], [8.347, 7.104, 17.555], [2.504, 5.316, 24.816], [7.306, 7.969, 14.676], [10.233, 4.393, 18.341], [8.903, 7.066, 24.395], [7.757, 8.822, 24.821], [4.618, 3.941, 16.888], [3.261, 3.846, 20.971], [8.88, 3.115, 20.369], [4.896, 7.066, 22.811], [10.199, 5.314, 24.76], [4.896, 3.566, 22.812], [2.176, 3.568, 22.999], [10.199, 8.811, 24.763], [6.356, 5.452, 21.208], [10.41, 7.401, 15.835], [3.502, 8.382, 20.436], [1.64, 1.885, 21.149], [5.149, 7.116, 20.631], [1.645, 10.378, 19.006], [7.425, 7.069, 23.011], [0.863, 0.884, 17.093], [6.946, 3.62, 20.571], [2.078, 6.534, 18.454], [1.169, 8.959, 21.145], [1.212, 5.036, 21.045], [5.606, 2.237, 14.609], [7.298, 4.828, 13.536], [3.692, 0.976, 15.225], [10.415, 1.792, 18.648], [10.277, 2.07, 13.741], [3.352, 7.275, 15.708], [6.484, 1.757, 21.21], [10.463, 6.379, 17.778], [3.434, 1.201, 12.92], [6.358, 9.616, 18.437], [5.174, 7.562, 14.424], [6.214, 8.772, 21.136], [2.46, 3.404, 19.204], [3.8, 5.958, 17.304], [5.69, 6.084, 15.953], [4.189, 0.88, 19.71], [6.645, 0.43, 14.056], [1.642, 8.236, 15.108], [2.707, 9.869, 12.304], [8.169, 6.882, 13.063], [6.827, 10.134, 11.769], [7.365, 4.358, 18.776], [2.571, 1.947, 16.887], [10.446, 7.511, 19.535], [4.791, 5.544, 13.432], [7.417, 3.966, 11.682], [8.727, 2.904, 17.715], [1.562, 2.938, 13.128], [8.649, 8.719, 16.188], [5.376, 6.573, 18.652], [2.116, 7.858, 13.0]]}, "structure_after_r2SCAN": {"cell_angstrom": [10.5, 10.5, 30.0], "elements": "Si O Si Si Si O O O O Si O O Si O O O O O Si O O Si O O Si Si O Si O Si O O O O Si O O Si O Si O O O Si Si O Si Si Si O Si O O O Si O O O O O O O O Si O O O O O Si O O Hf O Hf O O O O O O Hf O O O Hf Hf O Hf O O Hf Hf Hf O O Hf O Hf O O Hf Hf Hf O Hf O O O Hf O O Hf Hf Hf O O O O O O Hf O O Hf O O O O O O O O O O Hf O O Hf Hf O O O O O Tm O Tm O O Tm O O Tm O O Tm O O Tm Tm Tm Tm O O O O O Tm Tm O Tm O O", "tags": "000010011100010000011100110110011101101110000110110000111001101111001000221212122212212122222111211121122122221122122121122111222221111112111111111111111111111111111111111111", "positions_angstrom": [[8.664, 9.329, 6.172], [10.185, 8.838, 6.111], [7.684, 6.596, 6.025], [7.259, 2.282, 8.451], [6.472, 8.728, 11.051], [2.057, 10.131, 6.093], [5.978, 1.662, 7.657], [0.546, 5.784, 12.388], [7.474, 0.372, 15.894], [2.774, 2.37, 9.048], [9.453, 3.037, 5.178], [3.985, 9.291, 7.568], [4.941, 5.082, 6.198], [2.479, 9.696, 10.229], [10.035, 4.465, 7.428], [1.264, 8.725, 8.157], [8.048, 9.364, 7.692], [1.68, 3.224, 8.225], [7.469, 8.053, 8.492], [5.072, 1.092, 16.739], [3.346, 7.484, 9.211], [10.004, 9.92, 12.587], [6.226, 5.941, 5.682], [8.746, 0.332, 5.562], [5.238, 4.388, 9.144], [1.692, 6.817, 11.87], [8.416, 2.32, 7.336], [8.012, 0.823, 11.16], [4.167, 3.206, 9.176], [5.539, 1.998, 6.112], [4.389, 0.881, 5.841], [2.972, 5.935, 11.407], [8.732, 5.712, 11.129], [7.685, 1.357, 9.678], [3.386, 0.126, 6.883], [2.302, 2.112, 10.574], [0.464, 4.836, 9.879], [2.026, 5.938, 6.046], [7.624, 1.937, 12.253], [6.56, 0.654, 17.202], [6.777, 3.712, 9.113], [6.88, 1.986, 5.189], [7.811, 8.13, 5.424], [4.512, 8.522, 8.87], [0.859, 4.606, 8.342], [9.489, 0.212, 11.204], [2.799, 2.541, 12.093], [1.22, 8.806, 6.535], [10.155, 4.942, 11.289], [5.382, 5.179, 10.59], [9.922, 4.499, 5.799], [8.8, 5.603, 5.403], [1.813, 5.718, 7.647], [5.887, 7.891, 8.351], [4.278, 5.164, 11.903], [4.01, 3.59, 11.911], [0.998, 0.002, 12.835], [4.932, 5.23, 7.802], [3.539, 5.602, 5.58], [1.078, 7.478, 10.519], [9.11, 0.143, 13.77], [0.9, 5.006, 5.282], [5.072, 9.17, 10.308], [1.982, 8.366, 9.528], [7.7, 8.287, 10.059], [6.31, 7.621, 12.166], [4.967, 3.49, 5.888], [1.839, 7.519, 5.793], [9.803, 8.355, 12.57], [8.409, 1.913, 5.765], [7.998, 6.759, 7.64], [3.024, 1.074, 8.126], [6.537, 5.655, 22.987], [7.648, 3.905, 22.696], [2.967, 10.74, 20.384], [10.37, 0.402, 22.499], [9.672, 3.52, 11.9], [7.979, 2.156, 24.51], [5.105, 3.77, 19.585], [5.17, 2.152, 24.462], [10.369, 3.898, 22.494], [3.872, 0.402, 24.085], [7.703, 4.399, 16.025], [2.4, 0.401, 22.693], [7.65, 0.407, 22.697], [6.078, 4.289, 14.922], [1.285, 2.152, 22.976], [10.275, 9.974, 17.292], [1.287, 9.152, 22.978], [2.728, 9.153, 24.508], [2.728, 2.155, 24.502], [9.125, 3.902, 24.083], [1.287, 5.651, 22.977], [10.504, 9.824, 19.327], [7.148, 1.851, 18.152], [4.783, 9.838, 13.916], [6.538, 9.156, 22.985], [2.038, 10.517, 15.423], [0.462, 3.609, 19.772], [3.755, 6.106, 20.497], [5.121, 0.405, 22.502], [2.02, 7.345, 20.137], [4.233, 2.659, 18.031], [9.124, 0.404, 24.085], [7.981, 5.653, 24.512], [7.086, 6.078, 17.301], [10.422, 2.153, 24.455], [5.171, 5.654, 24.461], [2.399, 7.402, 22.694], [6.534, 2.155, 22.986], [10.248, 2.223, 15.721], [8.818, 10.52, 19.937], [3.873, 7.401, 24.086], [3.87, 3.902, 24.085], [6.929, 10.813, 19.98], [10.368, 7.401, 22.495], [5.171, 9.152, 24.458], [8.496, 7.387, 17.318], [2.728, 5.652, 24.507], [7.367, 8.285, 14.495], [10.407, 4.679, 18.09], [9.127, 7.402, 24.086], [7.981, 9.158, 24.512], [4.794, 4.096, 16.625], [3.446, 4.163, 20.681], [9.046, 3.401, 20.048], [5.12, 7.403, 22.502], [10.423, 5.65, 24.452], [5.12, 3.902, 22.503], [2.4, 3.904, 22.69], [10.423, 9.148, 24.454], [6.554, 5.795, 20.902], [10.483, 7.646, 15.558], [3.686, 8.699, 20.148], [1.891, 2.252, 20.847], [5.336, 7.433, 20.341], [1.849, 10.693, 18.754], [7.649, 7.406, 22.702], [1.043, 1.153, 16.92], [7.12, 3.947, 20.303], [2.206, 6.851, 18.189], [1.373, 9.298, 20.867], [1.399, 5.367, 20.751], [5.751, 2.376, 14.368], [7.373, 4.972, 13.404], [3.787, 1.236, 15.028], [10.604, 2.071, 18.454], [10.347, 2.099, 13.627], [3.444, 7.436, 15.548], [6.689, 2.084, 20.923], [10.589, 6.678, 17.555], [3.562, 1.305, 12.77], [6.593, 9.871, 18.165], [5.225, 7.682, 14.255], [6.417, 9.076, 20.841], [2.683, 3.758, 18.88], [3.914, 6.108, 17.129], [5.814, 6.26, 15.736], [4.442, 1.121, 19.46], [6.752, 0.481, 13.893], [1.765, 8.494, 14.967], [3.032, 9.899, 12.195], [8.29, 6.972, 13.07], [6.965, 10.154, 11.682], [7.532, 4.656, 18.512], [2.734, 2.218, 16.669], [10.606, 7.836, 19.306], [4.807, 5.596, 13.34], [7.49, 4.021, 11.62], [8.894, 3.168, 17.525], [1.659, 2.993, 13.097], [8.79, 9.038, 15.986], [5.525, 6.836, 18.372], [2.288, 7.919, 12.9]]}, "notes_on_the_results": {"known_limit": "Where our DFT code holds a lanthanide's 4f shell in the core, it uses pslibrary's PAW files with an added f projector. That projector was set by agreement with VASP, so a repeat in VASP isn't wholly independent. "}, "run_times": ["melt and quench of 2 cells with the learned potential PET-MAD, 64 runs (174 atoms): 3,238 to 5,021 s each on 4 vCPUs (AMD EPYC).", "r²SCAN relaxation in our DFT code, 128 runs (174 atoms): 156 to 1,093 s each on 16 vCPUs (AMD EPYC, Intel Xeon).", "HSE06 single point in our DFT code, 4 runs (174 atoms): 609 to 1,750 s each on 16 vCPUs (AMD EPYC, Intel Xeon)."]}